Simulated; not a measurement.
{"formula": "Na8GeAs4", "space_group": "Fd-3m", "property": "point defect", "of": {"defect": "interstitial H"}, "method": {"name": "HSE06 supercell at one k-point, with the atoms held where r²SCAN left them after a search in PBEsol, and corrected for its size", "program": "VASP 6.6.1, with our DFT code for the band gap and the permittivities, and pydefect 0.10.1 for the correction", "known_error": "Hydrogen's levels were 0.09 eV from measured ones on average in eight semiconductors."}, "notes": ["Only its likeliest places were calculated, so a lower one may have been missed. Only the nearest neighbours are listed, so longer bonds may be left out.", "A shallow level's depth isn't the hybrid's own, since the model takes its mass and permittivity from the study in r²SCAN."], "caution": "Some of these results are doubtful; see the notes after them.", "values": {"host_band_gap_eV": 0.71, "stable_charges": [1, 0], "transition_levels": [{"charges": "+1/0", "above_valence_band_eV": 0.68, "below_conduction_band_eV": 0.02, "kind": "shallow donor"}]}, "structure": {"origin_choice": 2, "cell": {"a": 13.732}, "sites": [["Na", "16c", 0, 0, 0], ["Na", "48f", 0.3986, 0.125, 0.125], ["Ge", "8a", 0.125, 0.125, 0.125], ["As", "32e", 0.2304, 0.2304, 0.2304]], "relaxed_in": "r²SCAN", "starting_structure": "a guess, made by putting other elements into another crystal's structure, and relaxing or resizing it with learned potentials"}, "ground_state": {"method": "r²SCAN", "program": "our DFT code", "energy_above_hull_meV_per_atom": 0, "magnetic_order": "none"}, "notes_on_the_results": {"notes": ["Charges from +1 to −1 were calculated, in a supercell of 52 atoms whose images lie 9.7 Å apart. There, at one mean-value k-point, away from Γ, VASP relaxed ten defect structures with PBEsol, and then, with r²SCAN, the best at each charge that the defect held. A relaxation stops, often at its first step in the second functional, once it is predicted to gain under 4 meV more in the first or 8 meV in the second, and that gain is counted. One that runs out of steps may have up to 50 meV left. The size correction (after Kumagai and Oba) uses a static permittivity of 10.3, from our DFT code's perturbation theory with r²SCAN. That functional gives this crystal a direct gap of only 0.44 eV, so the permittivity is a rough one, from a coarse k-mesh that avoids the points of high symmetry.", "VASP then ran HSE06 on three of the defect's structures and on the perfect cell, with the atoms held. Those are the states that were stable in r²SCAN or might become so, and the hybrid hasn't tested any other charge. The valence-band top is the perfect cell's highest level, moved by r²SCAN's step from its k-point to the true top, and the gap of 0.7 eV is HSE06's by our DFT code.", "As the Fermi level rises through the gap, the defect's charge goes from +1 to 0. (+1/0) is shallow: no deeper state of its electron was found, and a hydrogen-like model with a calculated band mass of 0.16 free-electron masses binds it by roughly 0.021 eV. No negative state was found to be stable in the gap (though the crossing (+1/−1) lies only 0.09 eV inside the conduction band).", "Counting from the valence-band top, the study from r²SCAN's energies, in the same gap, has (+1/−1) at 0.68 eV.", "At a charge of +1, it has 1 As at 1.56 Å.", "The remaining notes are on the crystal's structure and ground state.", "In r²SCAN, a gap as narrow as this crystal's is often half the real one, or less."]}, "run_times": {"this_property": ["Our DFT code, r²SCAN single point (26 atoms, 16 k-points): 12 s on 4 vCPUs (Intel Xeon).", "Our DFT code, HSE06 single point with band energies (26 atoms, 3×3×3 k-mesh, bands at 1 k-point): 44 s on 32 vCPUs (AMD EPYC).", "Our DFT code, r²SCAN single point with band energies (26 atoms, 3×3×3 k-mesh, bands at 4 k-points): 25 s on 4 vCPUs (Intel Xeon).", "Our DFT code, r²SCAN DFPT permittivity and Born charges with their ground state (26 atoms, 16 k-points): 5.1 min on 16 vCPUs (AMD EPYC).", "Our DFT code, r²SCAN DFPT Γ-point phonons with their ground state (26 atoms, 16 k-points): 27 min on 16 vCPUs (Intel Xeon).", "pydefect, finite-size charge corrections, 18 runs: 2 to 3 s each on 4 vCPUs (AMD EPYC), summing to 40 s.", "Its runs, timed or not, include those on the perfect crystal, and the semilocal search for the defect's structures."]}}